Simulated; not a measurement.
{"formula": "C14H21BrO3", "space_group": "P2_1", "property": "effective masses", "method": {"name": "r²SCAN+rVV10 without spin–orbit coupling or phonons, as the bare bands' conductivity masses, averaged over each edge's carriers at 300 K", "program": "The DFT code and BoltzTraP2 26.3.1"}, "notes": ["A carrier's mass is the harmonic mean over directions.", "The distance to the next band is the least at one k-point, among the states within 0.1 eV of the edge.", "A density-of-states mass gives the effective density of states at 300 K, and can lie under the conductivity mass where a band isn't parabolic.", "Coordinates of k are in the reciprocal axes of the conventional cell.", "The remaining notes are on the crystal's structure and ground state.", "In a crystal of molecules, the gap in r²SCAN+rVV10 was typically 35 to 45% narrower than by G₀W₀ in our tests."], "caution": "Some of these results are doubtful; see the notes after them.", "structure": {"cell": {"a": 8.458, "b": 6.486, "c": 11.631, "beta": 105.72}, "sites": [["C", "2a", 0.0061, 0, 0.1957], ["C", "2a", -0.0015, 0.6777, 0.8906], ["C", "2a", 0.0471, 0.4231, 0.284], ["C", "2a", 0.0674, 0.2385, 0.3688], ["C", "2a", 0.0544, 0.8784, 0.8446], ["C", "2a", 0.0919, 0.6808, 0.601], ["C", "2a", 0.1293, 0.0507, 0.3145], ["C", "2a", 0.162, 0.4533, 0.7842], ["C", "2a", 0.2305, 0.6049, 0.7073], ["C", "2a", 0.2426, 0.8864, 0.8697], ["C", "2a", 0.3339, 0.7833, 0.7841], ["C", "2a", 0.3825, 0.9647, 0.7144], ["C", "2a", 0.4844, 0.6001, 0.2059], ["C", "2a", 0.4959, 0.6914, 0.8613], ["H", "2a", 0.0048, 0.0539, 0.6788], ["H", "2a", 0.0272, 1.0027, 0.8999], ["H", "2a", 0.0449, 0.8599, 0.1579], ["H", "2a", 0.0664, 0.5527, 0.5374], ["H", "2a", 0.082, 0.6415, 0.978], ["H", "2a", 0.1243, 0.1993, 0.097], ["H", "2a", 0.135, 0.8083, 0.5558], ["H", "2a", 0.1444, 0.9194, 0.3757], ["H", "2a", 0.1579, 0.2801, 0.4526], ["H", "2a", 0.1696, 0.471, 0.2802], ["H", "2a", 0.1505, 0.3082, 0.7349], ["H", "2a", 0.25, 0.0835, 0.3011], ["H", "2a", 0.252, 0.4268, 0.87], ["H", "2a", 0.2772, 0.0485, 0.8801], ["H", "2a", 0.2779, 0.06, 0.6698], ["H", "2a", 0.2937, 0.8197, 0.9587], ["H", "2a", 0.3819, 0.5576, 0.6079], ["H", "2a", 0.4313, 0.1214, 0.1928], ["H", "2a", 0.4343, 0.7071, 0.2593], ["H", "2a", 0.465, 0.1911, 0.8551], ["H", "2a", 0.4732, 0.5771, 0.9239], ["O", "2a", 0.3385, 0.4747, 0.6617], ["O", "2a", 0.3479, 0.4838, 0.1408], ["O", "2a", 0.4077, 0.3443, 0.0635], ["Br", "2a", 0.4727, 0.8801, 0.5784]], "relaxed_in": "r²SCAN+rVV10", "starting_structure": "a measured one from the Crystallography Open Database"}, "values": {"electron_mass_mₑ": 2.1, "electron_masses_by_direction_mₑ": {"along b": 1.3, "along c": 1.5, "normal to the bc plane": 25}, "electron_density_of_states_mass_mₑ": 2.5, "effective_density_of_conduction_states_at_300_K_per_cm3": 9.9e+19, "conduction_bottom_at": "Γ", "distance_to_the_next_conduction_band_eV": 0.32, "hole_mass_mₑ": 7.3, "hole_masses_by_direction_mₑ": {"along b": 5.4, "at 4° from [101]": 6.2, "at 14° from [10−1]": 15}, "hole_density_of_states_mass_mₑ": 5.4, "effective_density_of_valence_states_at_300_K_per_cm3": 3.1e+20, "valence_top_at": "zone-boundary point k = (0.5, 0, 0)", "distance_to_the_next_valence_band_eV": 0.01}, "ground_state": {"method": "r²SCAN+rVV10", "program": "dft", "energy_above_hull_meV_per_atom": 213, "magnetic_order": "none"}, "notes_on_the_results": {"on_the_method": {"known_error": "We have no test on crystals of molecules or on bands as narrow as its holes', whose masses depend strongly on the functional, and whose real carriers often hop as small polarons."}}, "run_times": {"this_property": ["r²SCAN+rVV10 single point with band energies, 5 runs (78 atoms, 18 k-points): from 21 s (bands at 33 k-points) to 3.5 min (bands at 194 k-points) on 16 vCPUs, summing to 9.1 min.", "BoltzTraP2, band interpolation and Boltzmann transport (78 atoms, 9 bands, 458 irreducible k-points): 4 s on 4 vCPUs (AMD EPYC).", "Together these used 2.4 vCPU-hours."]}}